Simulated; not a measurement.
{"formula": "Ce2AmN3", "space_group": "Immm", "property": "electric field gradients and quadrupole couplings", "method": {"name": "r²SCAN", "program": "dft", "known_error": "In our tests on 74 crystals, none a known magnet or with a U, 83 quadrupole couplings lay typically 10% from the measured ones, but small ones can be far off, and in four salts with nearly degenerate d orbitals Fe's Mössbauer splittings were mostly 1.6 to 3 times too large."}, "notes": ["The gradients are for atoms at rest. Vzz is the tensor's principal value of largest size. A coupling is the size of eQVzz/h, for the isotope's tabulated quadrupole moment Q (Stone, IAEA, INDC(NDS)-0833, 2021). A site's number counts its element's sites in the structure's order.", "Spin–orbit coupling is left out, which can move the gradients at and beside Ce and Am. In our tests it moved some heavy elements' by next to nothing, and Bi's in Bi₂Se₃ by over half.", "The gradients are those of the magnetic state, whose order, uneven filling of the orbitals or slight distortion can give a site a gradient or an asymmetry that the structure's symmetry forbids. Where it makes a site's atoms differ, the largest is given. An NQR line leaves out the hyperfine field of that order, which would split it.", "The remaining notes are on the crystal's structure and ground state.", "Nearly all the compounds of Am from which the hull is built are copies of like elements' compounds, so a missing competing phase is likelier than usual.", "r²SCAN leaves the 4f electron of trivalent Ce at the Fermi level, which can make an insulator a metal. A partly filled 4f shell has several states in r²SCAN, and a calculation can end in one that is up to 0.1 eV per atom above the lowest.", "A partly filled 5f shell has several states in r²SCAN, and a calculation can end in one that is up to 0.1 eV per atom above the lowest, with another gap and another ranking of the magnetic orders. In our tests, r²SCAN's volumes for metals with moments on americium ran from 4 to 15% too large. In our tests against measurement, r²SCAN bound trivalent americium too weakly, by about 0.8 eV for each Am atom, and tetravalent by 0.4. So it can make americium divalent where it really isn't.", "The ground state's moments on americium are the spins alone, without the orbital moments that spin–orbit coupling brings. In trivalent americium, the usual kind, the orbital moment cancels the spin, so americium may really have no moment.", "DFT can miss strong correlation in the 5f bands of americium, so the real states at the Fermi level may be quite different.", "r²SCAN can give a metal moments that are too large, or that the real one lacks, and can choose the wrong order."], "caution": "Some of these results are doubtful; see the notes after them.", "structure": {"cell": {"a": 3.563, "b": 5.073, "c": 10.704}, "sites": [["Ce", "4i", 0, 0, 0.334], ["Am", "2a", 0, 0, 0], ["N", "2d", 0.5, 0, 0.5], ["N", "4j", 0.5, 0, 0.1723]], "relaxed_in": "r²SCAN", "starting_structure": "a guess, made by putting other elements into another crystal's structure, with its cell estimated from like compounds, by learned potentials and a fit to DFT's volumes"}, "values": {"sites": {"Ce": {"Vzz_1e21_V_per_m2": null}, "Am": {"Vzz_1e21_V_per_m2": null}, "N1": {"Vzz_1e21_V_per_m2": 0.64, "asymmetry": 0.27, "Vzz_axis": "along b (towards a neighbouring Am)", "isotope": "14N", "quadrupole_coupling_size_MHz": 0.314, "highest_NQR_line_MHz": 0.257}, "N2": {"Vzz_1e21_V_per_m2": -0.22, "asymmetry": 0.86, "Vzz_axis": "along b (towards a neighbouring Ce)", "isotope": "14N", "quadrupole_coupling_size_MHz": 0.108, "highest_NQR_line_MHz": 0.104}}}, "ground_state": {"method": "r²SCAN", "program": "dft", "energy_above_hull_meV_per_atom": 5, "magnetic_order": "antiferromagnetic"}, "notes_on_the_results": {"notes": ["In 10²¹ V/m², Vzz comes out as −2.37 (asymmetry 0.48) at Ce and −12.8 (asymmetry 0.38) at Am. That isn't given as a value, since the f shell may be partly filled, and this calculation can't be relied on for which of its orbitals are filled.", "By Löwdin's projections, N1's p orbital along the axis of Vzz holds 1.36 electrons, and the two across it 1.35 each on average; N2's p orbital along the axis of Vzz holds 1.35 electrons, and the two across it 1.35 each on average. These counts move charge from anions to cations, so they compare only between sites with like neighbours, and to about 0.03 electron. In our tests an imbalance of under 0.2 electron followed the gradient poorly.", "Where the asymmetry is near 1, Vzz's sign and axis say little."]}, "run_times": {"this_property": ["r²SCAN single point with electric field gradients, 2 runs (12 atoms, spin-polarised): 3.0 min (936 k-points) and 3.4 min (480 k-points) on 16 vCPUs (Intel Xeon).", "r²SCAN single point (12 atoms, 480 k-points, spin-polarised): 1.8 min on 16 vCPUs (AMD EPYC).", "Together these used 2.2 vCPU-hours."]}}